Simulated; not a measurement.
{"material": "amorphous SiO₂/largely crystalline HfO₂ with an oxide layer of 50% Dy and 50% Li", "family": "dipole layers between amorphous silica and largely crystalline hafnia", "design": {"dopant": "Li", "codopant": "Dy", "share": 50}, "added_cations_1e14_per_cm2": {"Dy": 3.63, "Li": 3.63}, "method": "Learned potentials made this structure. NEP89 quenched the two films, and PET-MAD relaxed them, and then, with every mass set to 25 u, melted the middle of the stack at 5000 K, held it at 3200 K for 4.5 ps, cooled it to 1400 K in 9 ps and then to 100 K, and relaxed it. r²SCAN in our DFT code at 500 eV (PAW, Γ point, dipole correction) then relaxed it for up to 12 steps, towards 0.12 eV/Å. Atoms tagged 0 stayed where the potentials put them, and those tagged 2 moved as one body. The undoped stacks' and crystalline oxides' values were calculated beforehand in our DFT code, with the same PAW files. A threshold shift is the vacuum step of a blank, which is the same stack with a layer of HfO₂, less this stack's. The learned potential is poor for open 4f shells, so it melted Y in place of Dy, and only the DFT relaxation tells the two apart. There Dy is trivalent, with its 4f electrons held in the core, so their levels are left out of the gap.", "check_against_measurements": "This method missed its check: for six elements, differences between mean shifts were 0.32 V off, where 0.25 was allowed and predicting no change gives 0.44. That supports a large change's direction, and not its size. The other quantities are unchecked. Measured with Dy alone, in other stacks: about −0.25 V from a 1 nm cap, of which an unknown share reached the interface (Van Elshocht et al., Journal of Vacuum Science and Technology B 27, 209, 2009). No measured shift was compared for Li.", "limits": "There is no silicon channel, gate metal or fixed charge, and the layer was put at the interface by hand. The potentials have no explicit long-range electrostatics. PET-MAD's energies favour large dipoles more than r²SCAN's do, so it probably exaggerates differences between layers. The slab's free faces can set its gap. The melt's height is fixed by an assumed volume for each oxide, which the added thickness mostly repeats.", "note": "This is one small glass. Its step scatters from glass to glass by 0.6 to 1.2 V, depending on the layer, so only the mean of many is a prediction. A state's shares are as our DFT code divides it among the atoms, and another division would give other shares.", "caution": "Some of these results are doubtful; see the notes after them.", "zero_of_the_shifts": "The blank only adds HfO₂ to HfO₂, which should shift nothing, yet its vacuum step lies 0.26 ± 0.05 V from that of the stack with no layer, for an unknown cause. So the zero of these shifts is unsure by about that much, and those from the blank were mostly more negative than the measured ones.", "threshold_shift_of_all_cells_V": {"mean": -0.614, "standard_error": 0.071, "cells": 128, "mean_from_the_stack_with_no_layer": -0.349}, "r2SCAN": {"vacuum_step_hafnia_less_silica_eV": -0.87, "slab_gap_eV": 4.283, "highest_filled_state_shares": {"O": 0.94, "Si": 0.03, "Hf": 0.01, "Li": 0.0, "Dy": 0.01}, "lowest_empty_state_shares": {"O": 0.4, "Si": 0.0, "Hf": 0.58, "Li": 0.0, "Dy": 0.02}, "threshold_shift_V": -0.7, "largest_force_left_eV_per_angstrom": 0.486, "dopants": {"Dy": {"effective_coordination_number": 4.95, "oxygen_bond_angstrom": 2.252, "share_of_its_oxygens_on_Si": 0.52, "share_of_its_oxygens_on_Hf": 0.52}, "Li": {"effective_coordination_number": 3.05, "oxygen_bond_angstrom": 1.961, "share_of_its_oxygens_on_Si": 0.77, "share_of_its_oxygens_on_Hf": 0.38}}, "Si_O_Si_bridges": 43, "oxygens_on_one_Si": 11, "O_O_bonds": 0}, "structure_from_the_learned_potentials": {"cell_angstrom": [10.5, 10.5, 28.0], "elements": "O Si Si O O Si Si O O Si O O O O O O Si Si O O O O O Si O O O O O Si O O Si Si Si O O O O O Si O Si O O Si O Si O O O O O O Si Si Si O Si O Si O O O O O Si Si Si O O O O O O O Hf O O Hf Hf O Hf O Hf O O Hf O O O Hf O O Hf O Hf O O Hf O O O O Hf O O O Hf Hf O O O Hf O Hf O Hf O O O Hf O Hf O Hf O O O Hf O O Hf O O Hf O Hf O O O Hf O O Li O O O O Li O O Dy O Dy Dy Li Dy Li O", "tags": "0111011010010010000011001111000001011000110100110100011000110100110110001221211212112121121222211112112222122112222121112112211212111221221121221111111111111111", "positions_angstrom": [[3.617, 1.126, 7.199], [9.644, 2.227, 11.687], [6.69, 1.483, 10.714], [7.434, 0.62, 9.549], [2.63, 7.328, 5.372], [6.65, 6.744, 12.094], [2.419, 2.293, 11.353], [6.095, 4.151, 5.609], [5.438, 7.369, 12.975], [1.507, 3.139, 5.995], [9.418, 0.23, 5.826], [1.386, 7.817, 9.604], [2.141, 4.634, 5.756], [0.182, 6.115, 5.818], [6.118, 2.833, 9.962], [10.441, 2.784, 5.662], [6.279, 2.517, 5.799], [1.749, 6.162, 6.148], [7.219, 9.412, 6.678], [8.988, 1.961, 7.749], [2.6, 0.991, 12.243], [5.55, 0.642, 11.402], [2.459, 2.173, 5.098], [8.832, 9.543, 6.778], [4.678, 4.509, 14.086], [0.773, 5.119, 9.928], [6.13, 6.574, 10.541], [0.851, 9.959, 14.328], [9.32, 8.074, 6.382], [2.61, 7.685, 8.468], [4.846, 8.746, 6.139], [6.202, 2.205, 7.398], [6.778, 5.261, 6.6], [3.946, 7.646, 12.407], [9.443, 6.507, 6.754], [9.807, 1.578, 10.116], [4.18, 8.249, 10.86], [1.699, 2.822, 7.59], [9.465, 6.393, 8.385], [7.808, 2.2, 5.348], [9.983, 10.255, 13.518], [1.92, 4.567, 13.846], [3.26, 8.761, 5.915], [9.978, 6.877, 11.043], [5.09, 1.649, 5.083], [9.194, 1.832, 6.124], [2.696, 1.9, 9.755], [0.212, 6.573, 9.55], [9.324, 9.931, 8.277], [9.895, 6.904, 13.664], [3.969, 6.852, 8.781], [2.619, 8.9, 7.393], [6.53, 4.688, 8.099], [10.093, 1.192, 12.848], [3.406, 4.662, 13.152], [3.077, 2.262, 8.226], [6.088, 8.315, 7.045], [6.265, 6.781, 6.555], [9.407, 7.724, 12.321], [0.878, 2.867, 11.376], [3.602, 1.123, 5.568], [3.33, 3.554, 11.89], [8.343, 5.433, 6.255], [1.749, 6.509, 7.756], [2.035, 3.545, 17.093], [7.823, 7.882, 12.18], [5.746, 3.326, 8.476], [8.902, 0.865, 8.964], [5.116, 7.513, 9.749], [5.972, 8.356, 8.678], [3.092, 10.142, 5.065], [4.138, 3.494, 8.326], [10.108, 9.185, 12.271], [0.23, 7.867, 20.911], [0.279, 9.619, 22.866], [6.85, 2.628, 19.329], [1.645, 9.617, 21.391], [9.137, 6.78, 18.612], [4.495, 2.626, 18.315], [6.894, 2.61, 21.41], [0.2, 7.877, 18.745], [5.482, 0.865, 20.921], [2.831, 1.762, 17.656], [4.051, 0.087, 18.347], [9.485, 4.361, 22.502], [6.092, 1.738, 13.982], [8.337, 9.614, 22.931], [0.766, 4.198, 18.486], [3.238, 8.843, 13.179], [8.005, 4.36, 21.123], [8.68, 10.002, 14.395], [6.894, 6.111, 21.409], [3.08, 9.615, 22.926], [8.339, 6.114, 22.931], [1.644, 2.616, 21.389], [6.784, 9.685, 19.344], [7.47, 7.94, 18.381], [1.578, 2.374, 19.266], [0.935, 0.667, 17.188], [6.897, 9.612, 21.405], [8.406, 4.986, 15.16], [9.301, 9.528, 18.59], [5.524, 2.61, 22.882], [5.478, 4.36, 20.923], [1.643, 6.117, 21.391], [2.76, 7.867, 21.107], [6.655, 4.245, 17.051], [8.008, 7.862, 21.118], [9.484, 7.863, 22.501], [8.52, 3.698, 16.737], [6.633, 6.193, 19.281], [5.479, 7.856, 20.923], [8.338, 2.61, 22.935], [9.486, 0.864, 22.5], [5.524, 6.109, 22.882], [10.36, 0.688, 18.866], [0.228, 4.366, 20.91], [5.812, 0.956, 18.85], [9.704, 2.76, 18.244], [8.303, 2.266, 15.454], [0.281, 2.616, 22.867], [5.652, 4.382, 18.757], [4.156, 5.463, 18.138], [4.227, 4.364, 22.504], [5.523, 9.613, 22.872], [1.571, 9.604, 16.111], [5.556, 8.114, 17.597], [2.762, 0.865, 21.105], [10.279, 4.996, 16.837], [4.227, 7.863, 22.504], [7.951, 7.707, 16.422], [3.204, 6.171, 12.371], [7.154, 0.568, 15.113], [2.758, 4.369, 21.107], [0.28, 6.114, 22.868], [4.708, 9.61, 16.554], [0.233, 0.87, 20.909], [4.228, 0.863, 22.502], [1.314, 9.628, 19.29], [1.465, 6.184, 19.158], [8.01, 0.863, 21.115], [9.396, 6.665, 15.712], [3.081, 2.616, 22.918], [3.081, 6.117, 22.923], [0.609, 3.306, 9.367], [9.378, 3.69, 12.415], [7.876, 1.974, 11.749], [6.368, 0.473, 16.967], [3.053, 8.425, 16.841], [1.439, 4.344, 15.576], [5.608, 9.734, 14.792], [0.372, 7.986, 16.647], [7.363, 3.579, 13.552], [3.192, 0.496, 15.92], [0.532, 5.017, 12.174], [3.911, 7.397, 18.784], [5.186, 4.961, 15.805], [4.472, 0.357, 13.183], [1.784, 9.766, 12.455], [7.167, 5.346, 12.537]]}, "structure_after_r2SCAN": {"cell_angstrom": [10.5, 10.5, 28.0], "elements": "O Si Si O O Si Si O O Si O O O O O O Si Si O O O O O Si O O O O O Si O O Si Si Si O O O O O Si O Si O O Si O Si O O O O O O Si Si Si O Si O Si O O O O O Si Si Si O O O O O O O Hf O O Hf Hf O Hf O Hf O O Hf O O O Hf O O Hf O Hf O O Hf O O O O Hf O O O Hf Hf O O O Hf O Hf O Hf O O O Hf O Hf O Hf O O O Hf O O Hf O O Hf O Hf O O O Hf O O Li O O O O Li O O Dy O Dy Dy Li Dy Li O", "tags": "0111011010010010000011001111000001011000110100110100011000110100110110001221211212112121121222211112112222122112222121112112211212111221221121221111111111111111", "positions_angstrom": [[3.617, 1.126, 7.199], [9.654, 2.121, 11.656], [6.687, 1.472, 10.684], [7.416, 0.606, 9.513], [2.63, 7.328, 5.372], [6.712, 6.542, 12.035], [2.459, 2.071, 11.288], [6.095, 4.151, 5.609], [5.486, 7.067, 12.976], [1.507, 3.139, 5.995], [9.418, 0.23, 5.826], [1.408, 7.762, 9.624], [2.141, 4.634, 5.756], [0.182, 6.115, 5.818], [6.163, 2.85, 9.952], [10.441, 2.784, 5.662], [6.279, 2.517, 5.799], [1.749, 6.162, 6.148], [7.219, 9.412, 6.678], [8.988, 1.961, 7.749], [2.65, 0.753, 12.156], [5.517, 0.662, 11.341], [2.459, 2.173, 5.098], [8.832, 9.543, 6.778], [4.812, 4.245, 13.874], [0.851, 5.004, 9.809], [6.148, 6.51, 10.489], [1.026, 9.745, 13.989], [9.32, 8.074, 6.382], [2.61, 7.685, 8.468], [4.846, 8.746, 6.139], [6.202, 2.205, 7.398], [6.778, 5.261, 6.6], [4.006, 7.378, 12.42], [9.443, 6.507, 6.754], [9.803, 1.562, 10.071], [4.232, 8.18, 10.957], [1.699, 2.822, 7.59], [9.465, 6.393, 8.385], [7.808, 2.2, 5.348], [10.135, 10.007, 13.255], [2.043, 4.335, 13.667], [3.26, 8.761, 5.915], [9.966, 6.649, 10.931], [5.09, 1.649, 5.083], [9.194, 1.832, 6.124], [2.716, 1.729, 9.689], [0.264, 6.466, 9.483], [9.324, 9.931, 8.277], [10.086, 6.658, 13.466], [3.969, 6.852, 8.781], [2.619, 8.9, 7.393], [6.53, 4.688, 8.099], [10.111, 0.992, 12.703], [3.516, 4.413, 12.972], [3.077, 2.262, 8.226], [6.088, 8.315, 7.045], [6.265, 6.781, 6.555], [9.474, 7.525, 12.206], [0.955, 2.717, 11.339], [3.602, 1.123, 5.568], [3.466, 3.278, 11.757], [8.343, 5.433, 6.255], [1.749, 6.509, 7.756], [2.511, 2.811, 16.587], [7.88, 7.676, 12.16], [5.746, 3.326, 8.476], [8.882, 0.854, 8.943], [5.132, 7.49, 9.756], [5.972, 8.356, 8.678], [3.092, 10.142, 5.065], [4.138, 3.494, 8.326], [10.212, 8.96, 11.986], [0.657, 7.142, 20.44], [0.705, 8.893, 22.394], [7.295, 1.946, 18.836], [2.071, 8.891, 20.919], [9.557, 6.147, 17.772], [4.868, 1.913, 17.988], [7.32, 1.884, 20.938], [0.625, 7.268, 18.274], [5.909, 0.139, 20.449], [3.265, 1.017, 17.165], [4.492, -0.653, 17.821], [9.912, 3.635, 22.03], [6.122, 1.55, 13.99], [8.764, 8.889, 22.46], [1.261, 3.476, 18.003], [3.167, 8.414, 13.34], [8.431, 3.634, 20.651], [8.881, 9.582, 14.126], [7.32, 5.385, 20.938], [3.507, 8.889, 22.454], [8.766, 5.388, 22.46], [2.071, 1.89, 20.917], [7.194, 9.003, 18.89], [7.794, 7.276, 17.957], [2.021, 1.611, 18.784], [1.492, -0.168, 16.746], [7.323, 8.886, 20.933], [8.698, 4.573, 15.027], [9.781, 8.86, 18.248], [5.95, 1.884, 22.41], [5.904, 3.634, 20.451], [2.07, 5.391, 20.919], [3.186, 7.141, 20.635], [6.916, 3.513, 16.572], [8.434, 7.136, 20.646], [9.91, 7.137, 22.029], [8.879, 3.122, 16.475], [7.144, 5.424, 18.807], [5.906, 7.13, 20.451], [8.765, 1.884, 22.463], [9.912, 0.138, 22.028], [5.951, 5.383, 22.41], [10.858, 0.036, 18.369], [0.654, 3.64, 20.438], [6.207, 0.282, 18.406], [10.162, 2.01, 17.818], [8.668, 1.831, 15.091], [0.707, 1.89, 22.395], [6.009, 3.699, 18.3], [4.549, 4.839, 17.64], [4.653, 3.638, 22.032], [5.949, 8.887, 22.401], [2.108, 8.896, 15.385], [5.931, 7.399, 17.192], [3.188, 0.139, 20.633], [10.722, 4.225, 16.462], [4.653, 7.137, 22.032], [8.246, 7.373, 15.986], [3.303, 5.911, 12.182], [7.4, 0.239, 14.741], [3.184, 3.643, 20.636], [0.706, 5.388, 22.396], [5.201, 8.903, 16.061], [0.659, 0.144, 20.438], [4.654, 0.137, 22.03], [1.853, 8.842, 18.839], [1.868, 5.506, 18.679], [8.437, 0.137, 20.643], [9.708, 6.231, 15.544], [3.508, 1.89, 22.446], [3.508, 5.392, 22.451], [0.587, 3.188, 9.349], [9.445, 3.563, 12.387], [7.882, 1.876, 11.752], [6.822, -0.216, 16.556], [3.546, 7.734, 16.279], [1.534, 3.494, 15.176], [5.947, 9.364, 14.277], [0.864, 7.439, 16.192], [7.334, 3.441, 13.574], [3.678, -0.11, 15.406], [0.596, 4.875, 12.072], [4.143, 6.803, 18.255], [4.817, 4.35, 15.751], [4.555, 0.236, 13.177], [1.912, 9.489, 12.159], [7.24, 5.12, 12.371]]}, "notes_on_the_results": {"known_limit": "Where our DFT code holds a lanthanide's 4f shell in the core, it uses pslibrary's PAW files with an added f projector. That projector was set by agreement with VASP, so a repeat in VASP isn't wholly independent. "}, "run_times": ["melt and quench of 2 cells with the learned potential PET-MAD, 64 runs (160 atoms): 2,082 to 7,195 s each on 4 vCPUs (AMD EPYC, Intel Xeon).", "r²SCAN relaxation in our DFT code, 128 runs (160 atoms): 103 to 866 s each on 16 vCPUs (AMD EPYC, Intel Xeon).", "HSE06 single point in our DFT code, 4 runs (160 atoms): 633 to 886 s each on 16 vCPUs (AMD EPYC, Intel Xeon)."]}